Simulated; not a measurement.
{"formula": "Mn2F7", "space_group": "C2/c", "property": "a calculation that gave no result", "of": {"calculation": "the peeling of one layer"}, "method": {"name": "the peeling of one layer, for the crystal as relaxed in r²SCAN+U+rVV10 (U = 1.7 eV on Mn)", "program": "The DFT code for the ground state"}, "notes": ["The remaining notes are on the crystal's structure and ground state.", "In our tests on five chlorides and bromides, the gap in r²SCAN with a U was up to 1.5 eV too narrow. We have tested no fluoride, whose gap may be several eV too narrow.", "r²SCAN+U+rVV10 can choose the wrong magnetic order, or give one to a crystal that really has none."], "caution": "Some of these results are doubtful; see the notes after them.", "structure": {"cell": {"a": 5.066, "b": 9.353, "c": 9.627, "beta": 100.88}, "sites": [["Mn", "8f", 0.2188, 0.0302, 0.4214], ["F", "4e", 0, 0.9671, 0.25], ["F", "8f", 0.0233, 0.4247, 0.4011], ["F", "8f", 0.0836, 0.1195, 0.0221], ["F", "8f", 0.1891, 0.3201, 0.6613]], "relaxed_in": "r²SCAN+U+rVV10 (U = 1.7 eV on Mn)", "starting_structure": "a calculated one from the Materials Project"}, "ground_state": {"method": "r²SCAN+U+rVV10", "program": "dft", "energy_above_hull_meV_per_atom": 75, "magnetic_order": "antiferromagnetic", "kind_of_order_is_decided_in_this_method": false}, "notes_on_the_results": {"notes": ["Those differ slightly, which adds to the error of any difference between the runs, and can by itself fail a check.", "One of the crystal's layers was to be taken out into vacuum, but its electrons with a U went into other orbitals than they fill in the crystal.", "The remaining notes are on the crystal's structure and ground state.", "Another structure of this formula, one from the Materials Project in space group P2_1, lies 50 meV per atom below the crystal.", "The magnetic order is undecided, since the lowest states are too close to rank with confidence.", "The gap depends on the order: in r²SCAN+U+rVV10 and on the same k-points, another state, with a net moment of 7.0 μB per formula unit, has a gap that is 0.06 eV narrower."]}, "run_times": {"this_calculation": ["r²SCAN+U+rVV10 single point, 2 runs (36 atoms, spin-polarised): 65 s (96 k-points) and 95 s (12 k-points, cell with vacuum) on 16 vCPUs (Intel Xeon).", "r²SCAN+U+rVV10 relaxation in a fixed cell, 5 runs (36 atoms, 12 k-points, spin-polarised, cell with vacuum): from 43 s (4 steps) to 3.9 min (10 steps) on 16 vCPUs, summing to 8.0 min.", "r²SCAN+U+rVV10 relaxation in a fixed cell (36 atoms, 12 k-points, spin-polarised, cell with vacuum, 19 steps): 96 min on 32 vCPUs (Intel Xeon).", "Together these used 54 vCPU-hours."]}}